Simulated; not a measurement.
{"formula": "LiFe(SO4)(OH)", "space_group": "P2_1/c", "property": "effective masses", "method": {"name": "r²SCAN+U without spin–orbit coupling or phonons, as the bare bands' conductivity masses, averaged over each edge's carriers at 300 K", "program": "The DFT code and BoltzTraP2 26.3.1"}, "notes": ["A carrier's mass is the harmonic mean over directions.", "The distance to the next band is the least at one k-point, among the states within 0.1 eV of the edge.", "The moments are held in their order, which a real crystal may have lost at 300 K. Another order, even of nearly the same energy, can halve or double a heavy mass.", "Values are capped at 50 mₑ. A heavier mass is only rough, and the interpolation's noise can make it far too light.", "These masses can depend strongly on the U, and with the same U two codes differed by a quarter in one of our tests. Real carriers in such a crystal may hop as small polarons, which are left out.", "Coordinates of k are in the reciprocal axes of the conventional cell.", "The remaining notes are on the crystal's structure and ground state.", "In our tests on oxides, the gap in r²SCAN with a U missed measured ones by 0.5 eV on average, and was about as often too wide as too narrow.", "r²SCAN+U can choose the wrong magnetic order, or give one to a crystal that really has none."], "caution": "Some of these results are doubtful; see the notes after them.", "structure": {"cell": {"a": 9.567, "b": 5.501, "c": 7.393, "beta": 109.41}, "sites": [["Li", "4e", 0.0794, 0.0697, 0.3196], ["Fe", "4e", 0.4442, 0.2371, 0.3723], ["H", "4e", 0.3286, 0.0042, 0.5922], ["S", "4e", 0.2083, 0.5656, 0.5109], ["O", "4e", 0.0949, 0.077, 0.8648], ["O", "4e", 0.1576, 0.6824, 0.0138], ["O", "4e", 0.237, 0.0491, 0.2016], ["O", "4e", 0.3494, 0.5636, 0.4649], ["O", "4e", 0.4273, 0.0755, 0.6258]], "relaxed_in": "r²SCAN+U (U = 2.5 eV on Fe)", "starting_structure": "a measured one from the Crystallography Open Database"}, "values": {"electron_mass_mₑ": "over 50", "electron_masses_by_direction_mₑ": {"along b": 36, "along c": "over 50", "normal to the bc plane": "over 50"}, "electron_density_of_states_mass_mₑ": 24, "effective_density_of_conduction_states_at_300_K_per_cm3": 3e+21, "conduction_bottom_at": "Γ", "distance_to_the_next_conduction_band_of_its_spin_eV": 0.01, "hole_mass_mₑ": "over 50", "hole_masses_by_direction_mₑ": {"along b": 20, "at 5° from c": "over 50", "at 5° from the normal to the bc plane": "over 50"}, "hole_density_of_states_mass_mₑ": 19, "effective_density_of_valence_states_at_300_K_per_cm3": 2.1e+21, "valence_top_at": "zone-boundary point k = (0.5, 0.5, −0.5)", "distance_to_the_next_valence_band_of_its_spin_eV": 0.09}, "ground_state": {"method": "r²SCAN+U", "program": "dft", "energy_above_hull_meV_per_atom": 0, "magnetic_order": "antiferromagnetic"}, "notes_on_the_results": {"notes": ["Electrons, whose edge lies at Γ: 35.6 mₑ along b, 84 along c and 1800 normal to the bc plane, with a harmonic mean of 74. Their density-of-states mass, with all bands and valleys, is 24.2 mₑ. At the edge's own wavevector, the next band of its spin lies 0.07 eV higher. Among the states within 0.1 eV of the edge, that vertical distance falls to about 0.01 eV.", "Holes, whose edge lies at the zone-boundary point k = (0.5, 0.5, −0.5): 19.9 mₑ along b, 320 at 5° from c and 1900 at 5° from the normal to the bc plane, with a harmonic mean of 56. Their density-of-states mass, with all bands and valleys, is 18.8 mₑ. At the edge's own wavevector, the next band of its spin lies 0.25 eV lower. Among the states within 0.1 eV of the edge, that vertical distance falls to about 0.09 eV.", "The remaining notes are on the crystal's structure and ground state.", "One compound that might be among its lowest competing phases, Fe₇S₈ (from the Materials Project, space group P3_121, with 45 atoms in its primitive cell), went uncalculated, so the energy above the hull may be too low."], "on_the_method": {"known_error": "We have no test on magnets or on bands as narrow as its electrons' and holes', whose masses depend strongly on the functional and the U, and whose real carriers often hop as small polarons."}}, "run_times": {"this_property": ["r²SCAN+U single point with band energies, 4 runs (36 atoms, 100 k-points, spin-polarised): from 48 s (bands at 76 k-points) to 2.6 min (bands at 320 k-points) on 16 vCPUs, summing to 6.5 min.", "BoltzTraP2, band interpolation and Boltzmann transport (36 atoms, 12 bands, 76 irreducible k-points): 6 s on 4 vCPUs (AMD EPYC).", "Together these used 1.7 vCPU-hours."]}}